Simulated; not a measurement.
{"formula": "CuAl(SO4)2Cl·14H2O", "space_group": "P-1", "property": "refractive index and optical absorption", "method": {"name": "r²SCAN+rVV10 by independent particles, moved to HSE06's gap, without excitons, local fields, phonons or spin–orbit coupling", "program": "dft", "known_error": "We have no test on magnets, and in our tests on 54 other crystals with direct gaps over 1.2 eV, it missed the refractive index measured below the gap by 3% on average."}, "notes": ["The onsets share the error of HSE06's gap. In our tests on nine magnetic oxides of copper, HSE06's gap was always wider than the measured one, by 1.4 eV on average.", "Coordinates of k are in the reciprocal axes of the conventional cell.", "The remaining notes are on the crystal's structure and ground state.", "Without a U, the gap in r²SCAN+rVV10 of a compound with moments on an open d shell can be several times too narrow.", "r²SCAN+rVV10 can choose the wrong magnetic order, or give one to a crystal that really has none."], "caution": "Some of these results are doubtful; see the notes after them.", "structure": {"cell": {"a": 6.173, "b": 6.253, "c": 13.076, "alpha": 82.81, "beta": 87.81, "gamma": 85.55}, "sites": [["Cu", "1a", 0, 0, 0], ["Al", "1f", 0.5, 0, 0.5], ["H", "2i", 0.0035, 0.3868, 0.9018], ["H", "2i", 0.041, 0.79, 0.8126], ["H", "2i", 0.0837, 1.0359, 0.7814], ["H", "2i", 0.1257, 0.1925, 0.4696], ["H", "2i", 0.2096, 0.3503, 0.9726], ["H", "2i", 0.1717, 0.1914, 0.5896], ["H", "2i", 0.2737, 0.7022, 0.5938], ["H", "2i", 0.3544, 0.9944, 0.106], ["H", "2i", 0.3508, 0.786, 0.367], ["H", "2i", 0.3628, 0.7861, 0.0426], ["H", "2i", 0.379, 0.2762, 0.1812], ["H", "2i", 0.3907, 0.8597, 0.821], ["H", "2i", 0.4197, 0.0148, 0.3071], ["H", "2i", 0.4685, 0.3763, 0.3984], ["S", "2i", 0.0702, 0.5121, 0.3062], ["Cl", "1e", 0.5, 0.5, 0], ["O", "2i", 0.0204, 0.6667, 0.6234], ["O", "2i", 0.077, 0.2898, 0.6961], ["O", "2i", 0.0676, 0.2982, 0.9623], ["O", "2i", 0.0973, 0.4462, 0.201], ["O", "2i", 0.1208, 0.9087, 0.8307], ["O", "2i", 0.2164, 0.1228, 0.5271], ["O", "2i", 0.2862, 0.5514, 0.3435], ["O", "2i", 0.2897, 0.9282, 0.0507], ["O", "2i", 0.3999, 0.9293, 0.3764], ["O", "2i", 0.4228, 0.7322, 0.5679], ["O", "2i", 0.451, 0.1317, 0.1945]], "relaxed_in": "r²SCAN+rVV10", "starting_structure": "a measured one from the Crystallography Open Database"}, "values": {"refractive_index_at_long_wavelengths": 1.45, "electronic_permittivity": 2.11, "refractive_index_at_589_nm": 1.46, "refractive_index_at_589_nm_by_polarisation": {"at 29° from c": 1.44, "at 40° from a": 1.46, "at 43° from b": 1.47}, "birefringence_at_long_wavelengths": 0.031, "birefringence_at_589_nm": 0.032, "abbe_number": 100, "onset_of_direct_absorption_at_1_per_μm_eV": 6.27, "onset_above_band_gap_eV": 1.37, "onset_of_direct_absorption_at_10_per_μm_eV": 10.26, "direct_absorption_at_589_nm_per_μm": 0, "efficiency_of_an_ideal_solar_cell_0.5_μm_thick_by_direct_absorption_percent": 0.0}, "measured": ["Measured: refractive index 1.482 (aubertite, at 589 nm, biaxial)."], "ground_state": {"method": "r²SCAN+rVV10", "program": "dft", "energy_above_hull_meV_per_atom": 1, "magnetic_order": "ferromagnetic", "kind_of_order_is_decided_in_this_method": false}, "notes_on_the_results": {"notes": ["Every transition is moved up by 3.16 eV, which makes the least direct gap 4.93 eV, as in HSE06. The band gap in HSE06 is 4.90 eV, and without a phonon or the flip of a spin nothing is absorbed between the two.", "The transition across r²SCAN+rVV10's least direct gap, at the zone-boundary point k = (0, 0, 0.5), is forbidden or nearly so: its Kane energy 2|p|²/m is under 0.01 eV. No transition at that point up to 3.0 eV higher has a mean Kane energy of 1 eV.", "Direct absorption that is under 1 per μm, but can still matter in a thick piece, begins at the least direct gap of 4.93 eV.", "Some polarisation reaches 1 per μm at 5.76 eV, and each has done so by 8.96 eV. But they don't all reach it at once until 9.37 eV.", "Up to 12 eV, the mean ε₂, smoothed by 0.1 eV, has peaks of 0.17 at 6.5 eV and 0.66 at 10.4 eV.", "The shift exceeds the gap that it corrects, so the strength of the absorption near the edge is uncertain. Where that absorption is strong, the index is uncertain too, even at long wavelengths. In a magnet one shift for all transitions is crude, and those within an ion's own shell, which colour many such crystals, are missing.", "The remaining notes are on the crystal's structure and ground state.", "The magnetic order is undecided, since the lowest states are too close to rank with confidence.", "The gap depends on the order: in r²SCAN+rVV10 and on the same k-points, another state, with opposed spins and no net moment, has a gap that is 0.06 eV wider."]}, "run_times": {"this_property": ["HSE06 single point with band energies (55 atoms, 16 k-points, bands at 4 k-points, spin-polarised): 68 s on 16 vCPUs (AMD EPYC).", "r²SCAN+rVV10 single point with independent-particle optics (55 atoms, 96 k-points, 227 bands, k·p interpolation between the k-points, spin-polarised): 2.5 min on 16 vCPUs (AMD EPYC).", "r²SCAN+rVV10 single point with independent-particle optics (55 atoms, 96 k-points, 1 k-point for the optics, 70 empty bands, spin-polarised): 2.1 min on 16 vCPUs (AMD EPYC).", "Together these used 91 vCPU-minutes."]}}